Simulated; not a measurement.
{"formula": "Tl2VCl5F", "space_group": "I4mm", "property": "magnetic ground state among collinear orders", "method": {"name": "r²SCAN+U+rVV10 (U = 1 eV on V)", "program": "dft", "known_error": "On oxides and halides with a U in our tests, it told rightly whether a magnet has a net moment or is an antiferromagnet in 158 of 184, missed measured ordered moments by 0.3 μB on average, and gave an order to 10 of 11 that really have none. Its competing phases and elements may have used any of our builds. Put on one zero, their energies agreed within 0.13 meV per atom in nine of ten, but about one magnetic run in fifty ended in another state."}, "notes": ["The moments are spins alone, and a site's is that within a sphere whose radius is about 0.4 of its atom's shortest bond.", "A label such as Cl1 counts that element's sites, in the structure's order.", "The values with spin–orbit coupling rest on a further run, with no atom moved and the spins started along c. All the others leave it out.", "In our tests on five chlorides and bromides, the gap in r²SCAN with a U was up to 1.5 eV too narrow. We have tested no fluoride, whose gap may be several eV too narrow.", "A U can give moments to a compound with one d electron that really has none, as it does the metal SrVO₃, and VO₂, whose ions really pair."], "caution": "Some of these results are doubtful; see the notes after them.", "values": {"magnetic_order": "antiferromagnetic", "kind_of_order_is_decided_in_this_method": false, "net_moment_μB_per_formula_unit": 0.0, "site_moments_μB": {"V": [0.76, -0.76], "Cl1": [0.04, -0.04], "F": [0.03, -0.03]}, "with_spin_orbit": {"sizes_of_spin_moments_μB": {"V": 0.76}}, "without_it_on_the_same_k_points": {"sizes_of_spin_moments_μB": {"V": 0.76}}, "list_of_orders": [{"order": "the ground state's order (spins opposed in half of the V–V pairs at 6.66 Å and all at 6.99 Å)", "energy_meV_per_magnetic_atom": -0.9}, {"order": "spins opposed in half of the V–V pairs at 6.66 Å and half at 6.99 Å", "energy_meV_per_magnetic_atom": -0.5}, {"order": "spins opposed in all of the V–V pairs at 6.66 Å and none at 6.99 Å", "energy_meV_per_magnetic_atom": -0.3}, {"order": "parallel spins", "energy_meV_per_magnetic_atom": 0}]}, "structure": {"cell": {"a": 6.993, "c": 8.933}, "sites": [["Tl", "4b", 0, 0.5, 0], ["V", "2a", 0, 0, 0.2469], ["Cl", "2a", 0, 0, 0.5001], ["Cl", "8c", 0.2373, 0.2373, 0.2491], ["F", "2a", 0, 0, 0.0491]], "relaxed_in": "r²SCAN+U+rVV10 (U = 1 eV on V)", "starting_structure": "a calculated one from the Alexandria database"}, "ground_state": {"method": "r²SCAN+U+rVV10", "program": "dft", "energy_above_hull_meV_per_atom": 18}, "notes_on_the_results": {"notes": ["By their coarse meshes of k-points, the list's energies can be several meV off.", "The lowest orders that were compared lie within 1 meV per magnetic atom of each other, so in this method the crystal would order only below about 10 K, if at all, unless other pairs of spins couple more strongly.", "The magnetic order is undecided, since the lowest states are too close to rank with confidence. One of them has a net moment of 1.0 μB per formula unit, and the values are for another. Spins are opposed in half of the V–V pairs at 6.66 Å and in all at 6.99 Å. The spins form alternating (110) layers, 4.9 Å apart. With its spins parallel, the net moment is 1.00 μB per formula unit, which counts the spin outside the spheres too.", "This is the lowest state found from five collinear starts. The list's distances and energies, per V, are from rougher runs with fewer k-points, on the structure relaxed from parallel spins. With the full k-points, and relaxed only where that promised a gain, this state lies 0.9 meV per V below parallel spins. Relaxing this order promised next to no gain, so its structure is the one to which the parallel start relaxed. The gap depends on the order: in r²SCAN+U+rVV10 and on the same k-points, another state, with a net moment of 1.0 μB per formula unit, has a gap that is 0.24 eV narrower. In the rougher runs, an opposed order at −0.3 meV per V has a gap in r²SCAN+U+rVV10 that is 0.46 eV wider than parallel spins'. The list leaves out the state without moments, which lies at +784.", "The electrons with a U may settle in several states, and this is the lowest that a search found in this cell."]}}